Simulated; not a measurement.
{"formula": "CuPd2Te4", "space_group": "C2/m", "property": "Bader charges", "method": {"name": "r²SCAN, with Bader's analysis of the density", "program": "our DFT code", "known_error": "In our tests on over 100 crystals, our DFT code's and VASP's mean charges of an element differed by 0.01 e in the median, and by about 0.3 e at most, in perchlorates, where our DFT code's match a calculation with all the electrons."}, "notes": ["Sites are numbered by element in the order of the structure's list, and are given only where an element's atoms differ by 0.05 e or more.", "A Bader charge is not an oxidation state: in a salt it's usually smaller, and in an alloy it also counts how the atoms share the space.", "Our own script averages the atoms' charges, and gives any maximum of the density on a bond between two like atoms of a non-metal or metalloid to those atoms.", "Electrons between the atoms, as in an electride, count as an atom's unless the density has a maximum there.", "The values leave out spin–orbit coupling."], "structure": {"cell": {"a": 13.003, "b": 4.154, "c": 7.16, "beta": 123.28}, "sites": [["Cu", "2a", 0, 0, 0], ["Pd", "4i", 0.2494, 0, 0.2417], ["Te", "4i", 0.1218, 0, 0.779], ["Te", "4i", 0.3759, 0, 0.7046]], "relaxed_in": "r²SCAN", "starting_structure": "a calculated one from the Alexandria database"}, "values": {"mean_charges_e": {"Cu": 0.28, "Pd": -0.15, "Te": 0.0}, "charges_of_unlike_sites_e": {"Te1": 0.05, "Te2": -0.04}, "mean_basin_volumes_Å3": {"Cu": 12.7, "Pd": 18.1, "Te": 28.2}}, "ground_state": {"method": "r²SCAN", "program": "our DFT code", "energy_above_hull_meV_per_atom": 49, "magnetic_order": "none"}, "run_times": {"this_property": ["Our DFT code, r²SCAN single point with Bader charges (7 atoms, 540 k-points): 33 s on 4 vCPUs (AMD EPYC)."]}}